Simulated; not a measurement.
{"reaction": "[WMe5]2 → 2 WMe5", "what": "Splitting the dimer of pentamethyltungsten, in the gas", "ligands": {"Me": "methyl"}, "about": "Each species is calculated as one uncharged molecule in vacuum, in its lowest form found, whatever its form in a real solid, liquid or vapour. Molecules are chosen to fill series, and some have never been made.", "series": ["Splitting the dimer of MMe5, in the gas", "Splitting the dimer of WZ5, in the gas"], "method": {"program": "The DFT code, in Gaussian basis sets, with all electrons and scalar relativity (X2C).", "structures": "Shapes, conformers and spins were searched with the learned potential OrbMol-v2. The lowest few of each spin were then relaxed in PBE0-D3(BJ), which also gave the harmonic vibrations. That used x2c-TZVPPall on C and H, and the energies' basis on other atoms.", "energies": "Single points on those structures, each with a search for lower electronic states, in x2c-TZVPPall (quadruple zeta from K on) with added diffuse functions, and with no counterpoise correction. Open shells are unrestricted, and so is a singlet where that lowers it. Each species has the spin that is lowest in ωB97M-V, which is the main method. ωB97M(2) is a double hybrid. Its second-order term can fail badly for a partly filled d shell, above all in the first row.", "CCSD(T)": "On restricted Hartree–Fock orbitals, in x2c-TZVPPall, plus MP2's change on going to x2c-QZVPPall with added diffuse functions. Hf to Hg instead have cc-pwCVTZ-PP and cc-pwCVQZ-PP, with core potentials. The valence is correlated, with any shells just under it, and the rest is frozen. It isn't extrapolated to a complete basis.", "thermal_terms": "An ideal gas at 1 bar, of rigid rotors with PBE0-D3(BJ)'s unscaled harmonic vibrations. The entropy of modes under about 100 cm⁻¹ is damped by Grimme's formula. Only one conformer counts, so entropies and free energies of floppy molecules are rough. All the methods share these terms, and the spin–orbit shift.", "charges_and_bond_orders": "Intrinsic charges and spin populations come from the DFT code's own form of intrinsic atomic orbitals, and bond orders are Wiberg–Mayer indices in similar orbitals.", "spin_orbit_coupling": "Its shift is that of self-consistent two-component PBE0, in a triple-zeta basis with spin–orbit core potentials on heavy atoms. A light degenerate radical has its first-order lowering instead, and a free F, Cl or Br atom has its hydride's shift plus that lowering (an atom's from the DFT code's built-in PBE atom)."}, "check_against_measurements": "This reaction counts as unchecked, as the check had too few cases like it. On 20 measured enthalpies of splitting dimers (halides of Li, Na, K, Al, Ga, In, Sn and Fe, and Al2Me6), ωB97M-V is off by a mean of 5 kJ/mol (3.1%), and passes the marks that were set beforehand.", "check_of_the_search": "Of 139 random reactions that were searched again, with 2.5 times the effort and other random starts, 0 of 263 species and 2 of 32 saddles came out over 4 kJ/mol lower. The largest fall in a barrier was 41 kJ/mol (13%). The reaction enthalpies moved by a mean of 0.1 kJ/mol (0.04%). That leaves out 1 whose repeat hadn't ended.", "doubts": ["Some of these results are doubtful; see the notes after them."], "products_less_reactants": {"enthalpy_at_298_K_kJ_per_mol": {"ωB97M-V": 19.4, "PBE0-D3(BJ)": 12.9, "r²SCAN-D4": 13.3, "ωB97M(2)": 77.2, "CCSD(T)": 63.3}, "agreement": "The 5 values agree on its sign. They span 64 kJ/mol, or 331% of ωB97M-V's.", "its_parts_kJ_per_mol": {"ωB97M-V electronic energy": 40.5, "spin–orbit shift": 0.8, "PBE0-D3(BJ) zero-point energy": -32.7, "heating to 298 K": 10.9}, "PBE0-D3(BJ)_entropy_at_298_K_J_per_mol_K": 284, "ωB97M-V_Gibbs_energy_at_1_bar_kJ_per_mol": {"298 K": -65, "500 K": -120, "700 K": -174}, "D3(BJ)_dispersion's_part_of_PBE0's_value_kJ_per_mol": 47.3}, "ceilings_on_the_rate": {"method": "A rough ceiling, as no path was searched: the equilibrium constant, times the rate at which the two products would rejoin if every collision of hard spheres 5 Å across did so, and at most kT/h. A barrier to rejoining, a change of spin or the need to line up makes the real rate lower, perhaps by powers of ten. It's the forward rate alone, in the high-pressure limit, so a small molecule at a reactor's pressure can be far slower, and a surface far faster. The rates aren't checked against measurements, and an error of 10 kJ/mol changes one 8-fold at 300 °C. The methods share their entropies, whose error can be tenfold too, and isn't in the spread.", "200 °C": "In every method it's at the cap that kT/h sets, 10^13.0 per s, so the energies don't limit it.", "300 °C": "In every method it's at the cap that kT/h sets, 10^13.1 per s, so the energies don't limit it.", "400 °C": "In every method it's at the cap that kT/h sets, 10^13.1 per s, so the energies don't limit it."}, "species": [{"species": "[WMe5]2", "name": "pentamethyltungsten dimer", "formula": "C10H30W2", "spin": "singlet", "spins_tried": ["singlet", "triplet"], "electronic_energies_of_other_low_spins_over_this_one_kJ_per_mol": {"triplet": {"ωB97M-V": 23.0, "PBE0-D3(BJ)": 12.5, "r²SCAN-D4": 18.7, "ωB97M(2)": 80.7}}, "starts_relaxed": {"by the learned potential": 98, "by DFT, until clearly higher": 5}, "in_PBE0-D3(BJ)": {"bonds_to_the_centre": [{"ligand": "Me", "count": 4, "distances_Å": {"W–C": 2.153}, "bond_order": 0.77, "relaxed_force_constant_N_per_m": 188, "ligand's_intrinsic_charge_e": -0.32}, {"ligand": "Me", "count": 2, "distances_Å": {"W–C": 2.12}, "bond_order": 0.9, "relaxed_force_constant_N_per_m": 197, "ligand's_intrinsic_charge_e": -0.27}, {"ligand": "Me", "count": 2, "distances_Å": {"W–C": 2.212}, "bond_order": 0.74, "relaxed_force_constant_N_per_m": 159, "ligand's_intrinsic_charge_e": -0.29}, {"ligand": "Me", "count": 2, "binds": "bridging", "distances_Å": {"W–C": [2.16, 2.575]}, "sum_of_those_bonds'_orders": 0.92, "ligand's_intrinsic_charge_e": -0.23}], "angles_degrees": {"C–W–C": [70, 73, 75, 80, 82, 83, 91, 112, 115, 127, 139, 140, 145]}, "distance_between_the_centres_Å": 2.694, "bond_order_between_the_centres": 0.85, "centre's_charge_e": {"intrinsic": 1.32, "Bader": 1.91}, "dipole_moment_D": 2.43, "highest_filled_level_eV": -5.84, "orbital_gap_eV": 3.62, "zero_point_energy_kJ_per_mol": 959.5, "entropy_at_298_K_J_per_mol_K": 621, "strongest_harmonic_infrared_bands_[cm⁻¹,km/mol]": [[497, 59], [542, 59], [3039, 58], [3112, 57], [3161, 46]], "atoms_Å": "W 0.000 0.000 0.000; C 0.320 -0.390 2.093; H 0.604 0.501 2.657; H 1.154 -1.104 2.143; H -0.533 -0.853 2.595; C 2.012 0.633 -0.209; H 2.666 -0.185 0.120; H 2.112 1.437 0.530; H 2.365 1.000 -1.172; C -2.884 -1.205 0.101; H -2.566 -2.051 0.714; H -2.980 -0.331 0.737; H -3.888 -1.438 -0.268; C -0.350 1.693 -1.379; H 0.243 1.589 -2.289; H 0.066 2.539 -0.822; H -1.363 1.968 -1.653; C -1.285 1.395 1.022; H -0.595 2.182 1.352; H -2.047 1.863 0.403; H -1.741 0.972 1.916; W -1.711 -1.093 -1.771; C -3.232 0.429 -1.884; H -4.135 -0.137 -2.144; H -3.430 0.957 -0.953; H -3.057 1.144 -2.686; C -2.424 -3.079 -1.985; H -3.416 -2.956 -2.436; H -1.797 -3.587 -2.729; H -2.517 -3.716 -1.107; C 0.353 -0.909 -2.383; H 0.435 -0.273 -3.260; H 0.469 -1.964 -2.678; H 1.244 -0.703 -1.776; C -0.173 -2.152 -0.004; H -0.524 -2.510 0.961; H -0.624 -2.816 -0.753; H 0.908 -2.339 -0.098; C -1.988 -0.746 -3.877; H -3.027 -0.852 -4.196; H -1.395 -1.516 -4.391; H -1.624 0.225 -4.221"}}, {"species": "WMe5", "name": "pentamethyltungsten", "formula": "C5H15W", "spin": "doublet", "⟨S²⟩_in_ωB97M-V": 0.756, "starts_relaxed": {"by the learned potential": 16, "by DFT, until clearly higher": 1}, "in_PBE0-D3(BJ)": {"bonds_to_the_centre": [{"ligand": "Me", "count": 1, "distances_Å": {"W–C": 2.078}, "bond_order": 0.95, "relaxed_force_constant_N_per_m": 253, "ligand's_intrinsic_charge_e": -0.29}, {"ligand": "Me", "count": 4, "distances_Å": {"W–C": 2.12}, "bond_order": 0.91, "relaxed_force_constant_N_per_m": 213, "ligand's_intrinsic_charge_e": -0.27}], "angles_degrees": {"C–W–C": [80, 81, 82, 113, 114, 133]}, "centre's_charge_e": {"intrinsic": 1.35, "Bader": 1.95}, "centre's_intrinsic_spin_population": 1.07, "dipole_moment_D": 1.57, "highest_filled_level_eV": -5.06, "orbital_gap_eV": 3.84, "zero_point_energy_kJ_per_mol": 463.4, "entropy_at_298_K_J_per_mol_K": 453, "strongest_harmonic_infrared_bands_[cm⁻¹,km/mol]": [[528, 49], [551, 30], [712, 31], [3082, 73], [3114, 34]], "atoms_Å": "W 0.000 0.000 0.000; C -1.611 1.313 0.008; H -1.251 2.346 0.073; H -2.260 1.116 0.868; H -2.205 1.211 -0.907; C -0.456 -1.907 -0.805; H 0.425 -2.444 -1.169; H -1.008 -2.566 -0.131; H -1.076 -1.696 -1.689; C 1.175 0.126 -1.760; H 1.280 1.198 -1.980; H 0.719 -0.371 -2.621; H 2.188 -0.266 -1.636; C 1.767 0.823 0.845; H 1.512 1.282 1.807; H 2.220 1.577 0.193; H 2.523 0.059 1.050; C 0.152 -1.179 1.761; H 0.540 -0.634 2.625; H 0.759 -2.078 1.621; H -0.868 -1.522 1.978"}}], "notes_on_the_results": {"doubts": ["ωB97M-V's reaction energy is 44 kJ/mol below CCSD(T)'s 84 (both electronic), so the main value is unsure.", "The reaction energy by ωB97M(2) lies 58 kJ/mol outside the range of ωB97M-V, PBE0-D3(BJ) and r²SCAN-D4. Either side may be wrong, as where one determinant describes a species badly."], "remarks": ["The dimer is bridged by 2 Me."]}, "run_times": ["search over shapes, conformers and spins, with the learned potential OrbMol-v2, 2 runs (21 to 42 atoms): 124 to 1,050 s each on 4 vCPUs (AMD EPYC, Intel Xeon).", "PBE0-D3(BJ) relaxations and vibrations, in the DFT code (42 atoms): 358 s on one H200.", "single points in four functionals, with PBE0's charges and bond orders, in the DFT code, 2 runs (42 atoms): 1,002 to 1,090 s each on 16 vCPUs (AMD EPYC).", "PBE0-D3(BJ) relaxations and vibrations, in the DFT code (21 atoms): 557 s on 8 vCPUs (AMD EPYC).", "single points in four functionals, with PBE0's charges and bond orders, in the DFT code (21 atoms): 365 s on 8 vCPUs (AMD EPYC).", "PBE0 single points without and with spin–orbit coupling, in the DFT code (42 atoms): 64 s on 16 vCPUs (AMD EPYC).", "CCSD(T) in a triple-zeta basis, and MP2 in a quadruple-zeta one, in the DFT code (42 atoms): 492 s on one H100.", "PBE0 single points without and with spin–orbit coupling, in the DFT code (21 atoms): 110 s on 8 vCPUs (AMD EPYC).", "CCSD(T) in a triple-zeta basis, and MP2 in a quadruple-zeta one, in the DFT code (21 atoms): 2,021 s on 32 vCPUs (AMD EPYC)."]}